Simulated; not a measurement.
{"formula": "ScZr2Ag6", "space_group": "R-3m", "property": "electric field gradients and quadrupole couplings", "method": {"name": "r²SCAN", "program": "dft", "known_error": "In our tests on 74 crystals, none a known magnet or with a U, 83 quadrupole couplings lay typically 10% from the measured ones, but small ones can be far off, and in four salts with nearly degenerate d orbitals Fe's Mössbauer splittings were mostly 1.6 to 3 times too large."}, "notes": ["The gradients are for atoms at rest. Vzz is the tensor's principal value of largest size. A coupling is the size of eQVzz/h, for the isotope's tabulated quadrupole moment Q (Stone, IAEA, INDC(NDS)-0833, 2021).", "The gradients are those of the magnetic state, whose order, uneven filling of the orbitals or slight distortion can give a site a gradient or an asymmetry that the structure's symmetry forbids. Where it makes a site's atoms differ, the largest is given. An NQR line leaves out the hyperfine field of that order, which would split it."], "caution": "Some of these results are doubtful; see the notes after them.", "structure": {"cell": {"a": 8.199, "c": 8.715}, "sites": [["Sc", "3a", 0, 0, 0], ["Zr", "6c", 0, 0, 0.3392], ["Ag", "18g", 0.3343, 0, 0.5]], "relaxed_in": "r²SCAN", "starting_structure": "a calculated one from the Alexandria database"}, "values": {"sites": {"Sc": {"Vzz_1e21_V_per_m2": 1.0, "asymmetry": 0.0, "Vzz_axis": "along c (towards a neighbouring Zr)", "isotope": "45Sc", "quadrupole_coupling_size_MHz": 5.31, "highest_NQR_line_MHz": 1.14}, "Zr": {"Vzz_1e21_V_per_m2": 5.27, "asymmetry": 0.0, "isotope": "91Zr", "quadrupole_coupling_size_MHz": 22.4, "highest_NQR_line_MHz": 6.73}, "Ag": {"Vzz_1e21_V_per_m2": 7.82, "asymmetry": 0.31}}}, "ground_state": {"method": "r²SCAN", "program": "dft", "energy_above_hull_meV_per_atom": 84, "magnetic_order": "antiferromagnetic", "kind_of_order_is_decided_in_this_method": false}, "notes_on_the_results": {"notes": ["At Zr and Ag, a coarser mesh of k-points may change the gradient by up to a quarter, or by 0.04 × 10²¹ V/m² where it is small.", "The remaining notes are on the crystal's structure and ground state.", "The magnetic order is undecided, since the lowest states are too close to rank with confidence. DFT often gives a metal weak moments that the real one lacks, so this one's may not be real."]}, "run_times": {"this_property": ["r²SCAN single point with electric field gradients, 2 runs (18 atoms, spin-polarised): 74 s (7×7×7 k-mesh) and 1.8 min (676 k-points) on 16 vCPUs (Intel Xeon)."]}}